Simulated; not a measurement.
{"formula": "Mn3SnN", "space_group": "Pm-3m", "property": "Mössbauer parameters", "of": {"nucleus": "119Sn"}, "method": {"name": "r²SCAN", "program": "dft", "known_error": "In our tests its isomer shifts missed 27 measured ones by 0.12 mm/s on average, and its splittings were typically a quarter off, and too large for tin(II)."}, "notes": ["The parameters are for atoms at rest. The splitting has the sign of eQVzz, for the excited nucleus's tabulated quadrupole moment Q of −132 mb (Stone, IAEA, INDC(NDS)-0833, 2021).", "The hyperfine field rests on the calculated magnetic order, leaves out its orbital and dipolar parts, and isn't given as a value. At Sb in Pd₂MnSb it was 15% too large (Phys. Rev. C 13, OSTI 7362589).", "The isomer shift is against CaSnO₃ or SnO₂, from the density at the nucleus by a straight line that is fitted to measured shifts. How well it ranks similar crystals hasn't been tested.", "Spin–orbit coupling is left out, which can move the gradients at and beside Sn. In our tests it moved some heavy elements' by next to nothing, and Bi's in Bi₂Se₃ by over half.", "The gradients are those of the magnetic state, whose order, uneven filling of the orbitals or slight distortion can give a site a gradient or an asymmetry that the structure's symmetry forbids.", "The remaining notes are on the crystal's structure and ground state.", "A non-collinear magnetic order, of which none was calculated, may be lower.", "r²SCAN can give a metal moments that are too large, or that the real one lacks, and can choose the wrong order.", "r²SCAN's large moments on Mn made several metals' volumes over 5% too large in our tests."], "caution": "The crystal's structure or ground state is in some doubt; see the notes after the results.", "values": {"sites": {"Sn": {"isomer_shift_mm_per_s": 1.76, "quadrupole_splitting_mm_per_s": -0.38, "Vzz_1e21_V_per_m2": 4.63, "asymmetry": 0, "Vzz_axis": "along ⟨111⟩", "contact_hyperfine_field_T": null}}}, "structure": {"cell": {"a": 4.087}, "sites": [["Mn", "3c", 0, 0.5, 0.5], ["Sn", "1a", 0, 0, 0], ["N", "1b", 0.5, 0.5, 0.5]], "relaxed_in": "r²SCAN", "starting_structure": "a measured one from the Crystallography Open Database"}, "ground_state": {"method": "r²SCAN", "program": "dft", "energy_above_hull_meV_per_atom": 0, "magnetic_order": "antiferromagnetic", "kind_of_order_is_decided_in_this_method": false}, "notes_on_the_results": {"notes": ["At Sn the calculation gives a contact hyperfine field of size 14.7 T.", "By Löwdin's projections, Sn's valence shell holds 1.56 s and 3.42 p electrons, of which the p orbital along the axis of Vzz holds 1.12 electrons, and the two across it 1.15 each on average. These counts move charge from anions to cations, so they compare only between sites with like neighbours, and to about 0.03 electron. So small an imbalance says little about the gradient. In a few test crystals an s electron was worth about +3.6 mm/s of shift, and a p electron −0.4.", "The structure's symmetry would allow no gradient at Sn, but the magnetic order, or a distortion too slight to be shown, breaks that symmetry.", "The remaining notes are on the crystal's structure and ground state.", "The magnetic order is undecided, since the lowest states are too close to rank with confidence.", "In its magnetic order, a distortion strains the crystal by up to 2.7%, which is averaged out in the structure that is given."]}, "run_times": {"this_property": ["r²SCAN single point with electric field gradients, 2 runs (10 atoms, spin-polarised): 27 s (11×11×11 k-mesh) and 83 s (15×15×15 k-mesh) on 16 vCPUs.", "r²SCAN single point (10 atoms, 9×9×9 k-mesh, spin-polarised): 13 s on 16 vCPUs (AMD EPYC).", "Together these used 33 vCPU-minutes."]}}